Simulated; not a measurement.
{"formula": "C14H8N2O9Ru3", "space_group": "P-1", "property": "Bader charges", "method": {"name": "r²SCAN+rVV10, with Bader's analysis of the density", "program": "our DFT code", "known_error": "In our tests on over 100 crystals, our DFT code's and VASP's mean charges of an element differed by 0.01 e in the median, and by about 0.3 e at most, in perchlorates, where our DFT code's match a calculation with all the electrons."}, "notes": ["Sites are numbered by element in the order of the structure's list, and are given only where an element's atoms differ by 0.05 e or more.", "A Bader charge is not an oxidation state: in a salt it's usually smaller, and in an alloy it also counts how the atoms share the space.", "Our own script averages the atoms' charges, and gives any maximum of the density on a bond between two like atoms of a non-metal or metalloid to those atoms.", "The remaining notes are on the crystal's structure and ground state.", "In a crystal of molecules, the gap in r²SCAN+rVV10 was typically 35 to 45% narrower than by G₀W₀ in our tests."], "values": {"mean_charges_e": {"N": -1.28, "H": 0.03, "Ru": 0.74, "C": 0.78, "O": -1.19}, "charges_of_unlike_sites_e": {"N1": -1.34, "N2": -1.22, "H1": 0.06, "H2": 0.08, "H3": 0.04, "H4": 0.06, "H5": 0.04, "H6": 0.11, "H7": 0.09, "H8": -0.26, "Ru1": 0.78, "Ru2": 0.65, "Ru3": 0.79, "C1": 0.32, "C2": 0.33, "C3": 1.03, "C4": 1.03, "C5": 0.88, "C6": 0.28, "C7": 0.03, "C8": 0.98, "C9": 1.01, "C10": 1.01, "C11": 0.99, "C12": 0.97, "C13": 1.02, "C14": 0.97}, "mean_basin_volumes_Å3": {"N": 10.5, "H": 6.7, "Ru": 14.9, "C": 10.1, "O": 19.7}}, "structure": {"cell": {"a": 8.757, "b": 8.719, "c": 12.679, "alpha": 89.17, "beta": 93.99, "gamma": 111.51}, "sites": [["N", "2i", 0.0294, 0.3563, 0.3925], ["N", "2i", 0.1003, 0.6441, 0.7739], ["H", "2i", 0.0367, 0.6097, 0.2186], ["H", "2i", 0.0538, 0.2092, 0.5217], ["H", "2i", 0.0506, 0.4921, 0.1101], ["H", "2i", 0.0895, 0.6921, 0.4667], ["H", "2i", 0.1251, 0.4243, 0.5463], ["H", "2i", 0.2834, 0.402, 0.3977], ["H", "2i", 0.3134, 0.5191, 0.2147], ["H", "2i", 0.3478, 0.8278, 0.9046], ["Ru", "2i", 0.1982, 0.8956, 0.8357], ["Ru", "2i", 0.3419, 0.8669, 0.6514], ["Ru", "2i", 0.3475, 0.6644, 0.8205], ["C", "2i", 0.0291, 0.3209, 0.5052], ["C", "2i", 0.0483, 0.4934, 0.196], ["C", "2i", 0.0651, 0.9945, 0.7591], ["C", "2i", 0.0873, 0.8542, 0.9651], ["C", "2i", 0.1096, 0.6943, 0.6708], ["C", "2i", 0.1838, 0.4157, 0.348], ["C", "2i", 0.1976, 0.4775, 0.2512], ["C", "2i", 0.2687, 0.9949, 0.5533], ["C", "2i", 0.3095, 0.5306, 0.9443], ["C", "2i", 0.3561, 0.1054, 0.8675], ["C", "2i", 0.3608, 0.4976, 0.7318], ["C", "2i", 0.412, 0.7467, 0.5563], ["C", "2i", 0.4222, 0.2301, 0.1576], ["C", "2i", 0.4466, 0.9635, 0.312], ["O", "2i", 0.0236, 0.8331, 0.0427], ["O", "2i", 0.0067, 0.9371, 0.2872], ["O", "2i", 0.2232, 0.0681, 0.4907], ["O", "2i", 0.2841, 0.1573, 0.1416], ["O", "2i", 0.2992, 0.4499, 0.0176], ["O", "2i", 0.3225, 0.8613, 0.2888], ["O", "2i", 0.3679, 0.3934, 0.6805], ["O", "2i", 0.4557, 0.232, 0.8884], ["O", "2i", 0.4496, 0.6664, 0.5]], "relaxed_in": "r²SCAN+rVV10", "starting_structure": "a measured one from the Crystallography Open Database"}, "ground_state": {"method": "r²SCAN+rVV10", "program": "our DFT code", "energy_above_hull_meV_per_atom": 264, "magnetic_order": "none"}, "notes_on_the_results": {"notes": ["The basins leave out 3% of the cell, where the density is under 0.001 electrons per bohr³."]}, "run_times": {"this_property": ["Our DFT code, r²SCAN+rVV10 single point with Bader charges (72 atoms, 48 k-points): 61 s on 16 vCPUs (Intel Xeon)."]}}